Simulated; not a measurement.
{"formula": "Lu2ZrO5", "space_group": "Cmcm", "property": "point defect", "of": {"defect": "interstitial Lu"}, "method": {"name": "HSE06 supercell at one k-point, with the atoms held where r²SCAN left them after a search in PBEsol, and corrected for its size", "program": "VASP 6.6.1, with our DFT code for the band gap and the permittivities, and pydefect 0.10.1 for the correction"}, "notes": ["Charges from +3 to −3 were calculated, in a supercell of 80 atoms whose images lie 10.8 Å apart. There, at one mean-value k-point, away from Γ, VASP relaxed 20 defect structures with PBEsol, and then, with r²SCAN, the best at each charge that the defect held. A relaxation stops, often at its first step in the second functional, once it is predicted to gain under 4 meV more in the first or 8 meV in the second, and that gain is counted. One that runs out of steps may have up to 50 meV left. The size correction (after Kumagai and Oba) uses a static permittivity of 9.3 to 15.4 by axis.", "Each charge's spin was chosen at a k-point that splits degenerate levels, and in PBEsol unless another came close there, so a higher one may be the true one. Only its likeliest places were calculated, so a lower one may have been missed. Only the nearest neighbours are listed, so longer bonds may be left out.", "The remaining notes are on the crystal's structure and ground state.", "The gap in r²SCAN is typically 20 to 30% too narrow, by our tests."], "caution": "Some of these results are doubtful; see the notes after them.", "values": {"host_band_gap_eV": 5.8, "stable_charges": [3, 1, 0, -1], "transition_levels": [{"charges": "+3/+1", "above_valence_band_eV": 4.63, "below_conduction_band_eV": 1.17}, {"charges": "+1/0", "above_valence_band_eV": 5.34, "below_conduction_band_eV": 0.46}, {"charges": "0/-1", "above_valence_band_eV": 5.59, "below_conduction_band_eV": 0.21}]}, "structure": {"cell": {"a": 4.059, "b": 10.937, "c": 10.772}, "sites": [["Lu", "8f", 0, 0.1397, 0.0641], ["Zr", "4c", 0, 0.8201, 0.25], ["O", "4c", 0, 0.2556, 0.25], ["O", "8f", 0, 0.0481, 0.6182], ["O", "8f", 0, 0.2948, 0.5828]], "relaxed_in": "r²SCAN", "starting_structure": "a calculated one, made by putting other elements into a structure from the Materials Project or the Crystallography Open Database and relaxing it with the learned potential PET-OMat"}, "ground_state": {"method": "r²SCAN", "program": "our DFT code", "energy_above_hull_meV_per_atom": 37, "magnetic_order": "none"}, "notes_on_the_results": {"notes": ["VASP then ran HSE06 on seven of the defect's structures and on the perfect cell, with the atoms held. Those are the states that were stable in r²SCAN or might become so, and the hybrid hasn't tested any other charge. The valence-band top is the perfect cell's highest level, moved by r²SCAN's step from its k-point to the true top, and the gap of 5.8 eV is HSE06's by our DFT code.", "As the Fermi level rises through the gap, the defect's charge goes from +3 to +1, then 0, then −1. (+3/+1) lies 4.63 eV above the valence-band top and 1.17 eV below the conduction-band bottom. It takes more than one electron at once (negative U), and there the charge +2 lies 0.10 eV higher. (+1/0) lies 5.34 eV above the valence-band top and 0.46 eV below the conduction-band bottom. (0/−1) lies 5.59 eV above the valence-band top and 0.21 eV below the conduction-band bottom.", "Counting from the valence-band top, the study from r²SCAN's energies, in the same gap, has (+3/+1) at 4.49 eV; (+1/0) at 5.20 eV; (0/−1) at 5.45 eV.", "At a charge of +3, it has 6 O at 2.27 Å. At a charge of +1, it has 6 O at 2.29 to 2.49 Å, and one O atom has moved 0.7 Å away from it. At a charge of 0, with one unpaired electron and 56% of the atoms' spin on one Lu and one Zr, it has 6 O at 2.32 to 2.58 Å, and one O atom has moved 0.7 Å away from it. At a charge of −1, with two unpaired electrons and 72% of the atoms' spin on two Zr and one Lu, it has 6 O at 2.32 to 2.63 Å and 1 Zr at 2.84 Å, and one O atom has moved 1.0 Å away from it.", "In the study in r²SCAN, the last electron at a charge of −1 is bound hardly more deeply, if at all, than one that traps itself in the perfect crystal, which gains 0.21 eV with its self-interaction avoided. So it may belong or pass to the host, and that charge may not be stable. HSE06 often makes so wide a gap too narrow, by a few tenths of an eV or, in the widest, by over 2 eV, so levels may lie further from one edge or both than is given, and one just inside the true gap may be missed."], "on_the_method": {"known_error": "This sort of defect wasn't checked systematically, but donors' levels deeper than 0.1 eV were 0.3 eV from measured ones on average, and anion vacancies' 0.5 eV."}}, "run_times": {"this_property": ["Our DFT code, r²SCAN single point (16 atoms, 48 k-points): 6 s on 4 vCPUs (AMD EPYC 9R45).", "Our DFT code, HSE06 single point with band energies (16 atoms, 24 k-points, bands at 3 k-points): 78 s on 16 vCPUs (AMD EPYC).", "Our DFT code, r²SCAN single point with band energies (16 atoms, 96 k-points, bands at 4 k-points): 17 s on 4 vCPUs (AMD EPYC).", "Our DFT code, r²SCAN DFPT Γ-point phonons, permittivity and Born charges with their ground state (16 atoms, 48 k-points, further k-points of its own for the field's response): 3.4 min on 4 vCPUs (Intel Xeon Platinum 8488C).", "pydefect, finite-size charge corrections, 30 runs: 2 to 3 s each on 4 vCPUs, summing to 79 s.", "Its runs, timed or not, include those on the perfect crystal, and the semilocal search for the defect's structures."]}}